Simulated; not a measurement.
{"formula": "MoMnPt14", "space_group": "P4/mmm", "property": "Bader charges", "method": {"name": "r²SCAN, with Bader's analysis of the density", "program": "our DFT code", "known_error": "In our tests on over 100 crystals, our DFT code's and VASP's mean charges of an element differed by 0.01 e in the median, and by about 0.3 e at most, in perchlorates, where our DFT code's match a calculation with all the electrons."}, "notes": ["Sites are numbered by element in the order of the structure's list, and are given only where an element's atoms differ by 0.05 e or more.", "A Bader charge is not an oxidation state: in a salt it's usually smaller, and in an alloy it also counts how the atoms share the space.", "Our own script averages the atoms' charges, and gives any maximum of the density on a bond between two like atoms of a non-metal or metalloid to those atoms.", "Electrons between the atoms, as in an electride, count as an atom's unless the density has a maximum there.", "The values leave out spin–orbit coupling.", "The remaining notes are on the crystal's structure and ground state.", "r²SCAN can give a metal moments that are too large, or that the real one lacks, and can choose the wrong order."], "values": {"mean_charges_e": {"Mo": 1.32, "Mn": 1.13, "Pt": -0.18}, "charges_of_unlike_sites_e": {"Pt1": -0.02, "Pt2": -0.11, "Pt3": -0.05, "Pt4": -0.32, "Pt5": -0.2}, "mean_basin_volumes_Å3": {"Mo": 11.9, "Mn": 9.4, "Pt": 15.8}}, "structure": {"cell": {"a": 5.539, "c": 7.916}, "sites": [["Mo", "1a", 0, 0, 0], ["Mn", "1c", 0.5, 0.5, 0], ["Pt", "1b", 0, 0, 0.5], ["Pt", "1d", 0.5, 0.5, 0.5], ["Pt", "2e", 0, 0.5, 0.5], ["Pt", "2f", 0, 0.5, 0], ["Pt", "8r", 0.2486, 0.2486, 0.2429]], "relaxed_in": "r²SCAN", "starting_structure": "a calculated one from the Alexandria database"}, "ground_state": {"method": "r²SCAN", "program": "our DFT code", "energy_above_hull_meV_per_atom": 18, "magnetic_order": "antiferromagnetic"}, "run_times": {"this_property": ["Our DFT code, r²SCAN single point with Bader charges (32 atoms, 432 k-points, spin-polarised): 2.7 min on 16 vCPUs (AMD EPYC)."]}}